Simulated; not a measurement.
{"formula": "Ca2ThSi8O20", "space_group": "I422", "property": "point defect", "of": {"defect": "interstitial O"}, "method": {"name": "r²SCAN supercell at one k-point, searched from several starting structures in PBEsol, corrected for its size, and set against HSE06's band edges", "program": "VASP 6.6.1, with our DFT code for the band edges and the permittivity, and pydefect 0.10.1 for the correction"}, "notes": ["Charges from +2 to −2 were calculated, in a supercell of 124 atoms whose images lie 10.6 Å apart. There, at one mean-value k-point, away from Γ, VASP relaxed 19 defect structures with PBEsol, and then, with r²SCAN, the best at each charge that the defect held. A relaxation stops, often at its first step in the second functional, once it is predicted to gain under 4 meV more in the first or 8 meV in the second, and that gain is counted. One that runs out of steps may have up to 50 meV left. The size correction (after Kumagai and Oba) uses a static permittivity of 6.1 to 7.1 by axis.", "Each charge's spin was chosen at a k-point that splits degenerate levels, and in PBEsol unless another came close there, so a higher one may be the true one. Only its likeliest places were calculated, so a lower one may have been missed. Only the nearest neighbours are listed, so longer bonds may be left out.", "The remaining notes are on the crystal's structure and ground state.", "The gap in r²SCAN is typically 20 to 30% too narrow, by our tests."], "caution": "Some of these results are doubtful; see the notes after them.", "structure": {"cell": {"a": 7.478, "c": 15.041}, "sites": [["Ca", "4c", 0, 0.5, 0], ["Th", "2a", 0, 0, 0], ["Si", "16k", 0.1674, 0.2479, 0.6474], ["O", "8j", 0.2037, 0.7037, 0.25], ["O", "16k", 0.0485, 0.2463, 0.3733], ["O", "16k", 0.106, 0.2569, 0.9193]], "relaxed_in": "r²SCAN", "starting_structure": "a measured one from the Crystallography Open Database"}, "values": {"stable_charges": null, "transition_levels": null, "formation_energy_with_fermi_level_at_valence_band_top_eV": null, "formation_energy_with_fermi_level_in_mid_gap_eV": null}, "ground_state": {"method": "r²SCAN", "program": "our DFT code", "energy_above_hull_meV_per_atom": 0, "magnetic_order": "none"}, "notes_on_the_results": {"notes": ["The band edges are HSE06's, by our DFT code, 6.8 eV apart. Aligned by the mean electrostatic potential, HSE06's valence-band top lies 0.83 eV below r²SCAN's, and its conduction-band bottom 0.35 eV above r²SCAN's, whose gap is 5.60 eV with the supercell's settings. These values leave out spin–orbit coupling, which hardly changes the ground state's gap. Unless it is said below, a deep level stays put while those edges move, so its depth changes by that edge's shift.", "The defect's levels aren't settled, since at a charge of −2 a run didn't finish or didn't settle.", "The study goes on without counting those runs of the defect, so none of the numbers below is settled. As the Fermi level rises through the gap, the defect's charge goes from +2 to +1, then 0, then −1, then −2. (+2/+1) lies 0.36 eV above the valence-band top and 6.43 eV below the conduction-band bottom. (+1/0) lies 1.53 eV above the valence-band top and 5.27 eV below the conduction-band bottom. (0/−1) lies 2.87 eV above the valence-band top and 3.93 eV below the conduction-band bottom. (−1/−2) lies 5.28 eV above the valence-band top and 1.51 eV below the conduction-band bottom.", "At a charge of −2, it has 1 Th at 2.03 Å. At a charge of −1, with one unpaired electron and 94% of the atoms' spin on two O, it has 2 Si at 1.70 to 1.84 Å and 1 O at 2.00 Å, and one O atom has moved 1.1 Å away from it. At a charge of 0, it has 1 O at 1.49 Å and 1 Si at 1.65 Å, and one O atom has moved 0.7 Å away from it. At a charge of +1, with one unpaired electron and 88% of the atoms' spin on two O, it has 1 O at 1.45 Å. At a charge of +2, it has 2 O at 1.48 Å.", "Formation energy, not settled: 2.65 eV with the Fermi level in mid-gap (1.30 eV at the valence-band top and −2.25 eV at the conduction-band bottom), under the conditions of growth that favour the defect most, with a chemical potential, counted from the element at 0 K, of −1.10 eV for O, in equilibrium with O₂ gas at 1000 K and 1 bar. Under the conditions that favour it least, it costs 3.44 eV more. Where the energy is below zero, the defect would form until it had moved the Fermi level.", "At a charge of 0 the defect can capture an electron from the conduction-band bottom, which frees 3.93 eV. Its luminescence isn't settled, since the run at a charge of −1 with the atoms held didn't finish.", "At a charge of −2 at least one starting structure didn't settle, or rearranged the whole cell, and is left out."], "on_the_method": {"known_error": "This sort of defect wasn't checked systematically, but donors' levels deeper than 0.1 eV were 0.4 eV from measured ones on average, and anion vacancies' 0.6 eV; formation energies were 0.5 eV off for Schottky and Frenkel pairs, nearly all in halides, and a like calculation of neutral oxygen vacancies was 0.8 eV off."}}, "run_times": {"this_property": ["Our DFT code, r²SCAN single point (31 atoms, 3×3×3 k-mesh): 19 s on 4 vCPUs (AMD EPYC).", "Our DFT code, HSE06 single point (31 atoms, 16 k-points): 49 s on 16 vCPUs (AMD EPYC).", "Our DFT code, r²SCAN single point with band energies (31 atoms, 75 k-points, bands at 4 k-points): 32 s on 4 vCPUs (AMD EPYC).", "Our DFT code, r²SCAN DFPT Γ-point phonons, permittivity and Born charges with their ground state (31 atoms, 3×3×3 k-mesh, further k-points of its own for the field's response): 73 s on 16 vCPUs (AMD EPYC).", "pydefect, finite-size charge corrections, 15 runs: 2 to 4 s each on 4 vCPUs, summing to 40 s.", "Its runs, timed or not, include those on the perfect crystal, and any on an element, but not those behind its hull of competing phases."]}}